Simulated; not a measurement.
{"formula": "Zr3Pd3Bi4", "space_group": "I-43d", "property": "band gap under pressure", "method": {"name": "r²SCAN, from cells of slightly less and more volume with the shape and atoms relaxed, at 0 K", "program": "dft", "known_error": "In our tests of r²SCAN on nine mostly stiff crystals without moments, the gap's dE/d ln V was on average 1.0 eV from the measured one and its dE/dP 7 meV per GPa, though a soft crystal's error per GPa can be many times that."}, "notes": ["The slopes leave out spin–orbit coupling, which can change them.", "The remaining notes are on the crystal's structure and ground state.", "With spin–orbit coupling a gap in r²SCAN is usually too narrow, so it needn't be nearer the real one than the gap without."], "caution": "Some of these results are doubtful; see the notes after them.", "values": {"gap_slope_with_pressure_meV_per_GPa": 0.6, "gap_slope_with_log_volume_eV": -0.06, "least_direct_gap_slope_with_log_volume_eV": -0.64, "hydrostatic_bulk_modulus_GPa": 110}, "structure": {"cell": {"a": 9.62}, "sites": [["Zr", "12a", 0.375, 0, 0.25], ["Pd", "12b", 0.875, 0, 0.25], ["Bi", "16c", 0.0921, 0.0921, 0.0921]], "relaxed_in": "r²SCAN", "starting_structure": "a calculated one from the Alexandria database"}, "ground_state": {"method": "r²SCAN", "program": "dft", "energy_above_hull_meV_per_atom": 85, "band_gap_eV": 0.65, "band_gap_with_spin_orbit_eV": 0.54, "magnetic_order": "none"}, "notes_on_the_results": {"notes": ["With 2% less and more volume (steps of 0.02 in ln V), and the shape and atoms relaxed, the pressure changes by +2.30 and −2.09 GPa, which is a bulk modulus of 110 GPa.", "The r²SCAN gap changes by +1 meV when squeezed and by −2 meV when stretched, so dE/d ln V is −0.06 eV and dE/dP is 0.6 meV per GPa.", "The least direct gap changes by +12 meV when squeezed and by −13 meV when stretched, so its dE/d ln V is −0.64 eV and its dE/dP is 5.8 meV per GPa.", "A slope of under 1 eV in the volume is within the method's error, so even its sign is unsure.", "The remaining notes are on the crystal's structure and ground state.", "The ground state's band edges weren't searched for again with spin–orbit coupling, so its gap with that may be too wide.", "Spin–orbit coupling narrows the gap in r²SCAN little, if at all. In our tests on such compounds of Pb, Bi or Po, that gap was typically 20 to 30% narrower than HSE06's, which may itself be too wide."]}, "run_times": {"this_property": ["r²SCAN relaxation in a fixed cell, 3 runs (20 atoms, 5×5×5 k-mesh): from 14 s (2 steps) to 18 s (3 steps) on 16 vCPUs (AMD EPYC), summing to 47 s.", "r²SCAN single point with band energies, 3 runs (20 atoms, 4×4×4 k-mesh, bands at 10 k-points): 27 to 30 s each on 4 vCPUs (AMD EPYC), summing to 86 s.", "Together these used 18 vCPU-minutes."]}}